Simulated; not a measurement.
{"formula": "C16H17N3O4", "space_group": "P-1", "property": "spin–orbit splittings at the band edges", "method": {"name": "r²SCAN with spin–orbit coupling", "program": "dft", "known_error": "In our tests on 11 semiconductors with no atom heavier than tellurium, r²SCAN's split-off energies were typically 5% under the measured ones (in Carrier and Wei, arXiv:cond-mat/0403409), while its gaps are usually too narrow, and its spin splittings have had only one test against measurement (Sakano et al., arXiv:1205.3005)."}, "notes": ["The bands, and so the gap, were made self-consistent with spin–orbit coupling, with no atom moved.", "The crystal has an inversion, which with time reversal keeps every level twofold, so no band's spins are split.", "Coordinates of k are in the reciprocal axes of the conventional cell."], "caution": "The crystal's structure or ground state is in some doubt; see the notes after the results.", "values": {"r²SCAN_gap_without_the_coupling_eV": 1.91, "r²SCAN_gap_with_the_coupling_eV": 1.91, "valence_top_at": "zone-boundary point k = (0.5, 0.5, 0)", "conduction_bottom_at": "near k = (0.29, 0.58, 0)", "valence_spin_splitting_meV": 0, "valence_spin_splitting_coefficient_α_eV_Å": 0, "conduction_spin_splitting_meV": 0, "conduction_spin_splitting_coefficient_α_eV_Å": 0}, "structure": {"cell": {"a": 6.433, "b": 10.534, "c": 11.297, "alpha": 75.4, "beta": 85.52, "gamma": 75.97}, "sites": [["C", "2i", 0.0132, 0.2473, 0.4899], ["C", "2i", 0.0337, 0.4007, 0.1616], ["C", "2i", 0.0885, 0.3145, 0.5696], ["C", "2i", 0.0944, 0.0823, 0.3674], ["C", "2i", 0.0974, 0.746, 0.9798], ["C", "2i", 0.1161, 0.2192, 0.0563], ["C", "2i", 0.1223, 0.8887, 0.6577], ["C", "2i", 0.1196, 0.4701, 0.2389], ["C", "2i", 0.1609, 0.1511, 0.4412], ["C", "2i", 0.1796, 0.5669, 0.874], ["C", "2i", 0.1792, 0.2948, 0.1254], ["C", "2i", 0.2042, 0.7223, 0.5407], ["C", "2i", 0.2434, 0.6402, 0.9453], ["C", "2i", 0.2708, 0.0999, 0.0268], ["C", "2i", 0.2718, 0.7893, 0.6151], ["C", "2i", 0.4533, 0.7391, 0.2387], ["H", "2i", 0.1481, 0.8037, 0.0347], ["H", "2i", 0.1904, 0.4396, 0.7034], ["H", "2i", 0.2068, 0.0062, 0.3312], ["H", "2i", 0.2611, 0.3009, 0.5771], ["H", "2i", 0.2489, 0.0908, 0.9347], ["H", "2i", 0.246, 0.0073, 0.0907], ["H", "2i", 0.2968, 0.4858, 0.8474], ["H", "2i", 0.329, 0.1282, 0.4634], ["H", "2i", 0.3172, 0.6453, 0.5057], ["H", "2i", 0.3432, 0.2694, 0.1556], ["H", "2i", 0.2863, 0.7812, 0.2609], ["H", "2i", 0.4087, 0.6144, 0.9734], ["H", "2i", 0.4356, 0.1047, 0.0366], ["H", "2i", 0.4368, 0.7637, 0.643], ["H", "2i", 0.4653, 0.7331, 0.1428], ["H", "2i", 0.4484, 0.1933, 0.7508], ["H", "2i", 0.4363, 0.5525, 0.3098], ["O", "2i", 0.0635, 0.0492, 0.7701], ["O", "2i", 0.3143, 0.4524, 0.2514], ["O", "2i", 0.3919, 0.9519, 0.7352], ["O", "2i", 0.469, 0.3896, 0.6815], ["N", "2i", 0.0266, 0.4481, 0.7019], ["N", "2i", 0.0491, 0.6122, 0.3716], ["N", "2i", 0.197, 0.9674, 0.7265]], "relaxed_in": "r²SCAN+rVV10", "starting_structure": "a measured one from the Crystallography Open Database"}, "ground_state": {"method": "r²SCAN+rVV10", "program": "dft", "energy_above_hull_meV_per_atom": 289, "magnetic_order": "none"}, "notes_on_the_results": {"notes": ["Without the coupling, neither edge is a threefold level that lies clear of the other bands, so no split-off energy is given.", "The remaining notes are on the crystal's structure and ground state.", "Its volume ends 9% smaller than in the measured structure from which it began. The calculation leaves out thermal and zero-point expansion.", "In our tests on crystals of molecules, so narrow a gap in r²SCAN+rVV10 was typically 25 to 40% narrower than HSE06's, which may itself be too narrow."]}, "run_times": {"this_property": ["r²SCAN single point, 2 runs (80 atoms): 12 s (16 k-points) and 54 s (72 k-points) on 16 vCPUs (Intel Xeon).", "r²SCAN single point with band energies, 3 runs (80 atoms, 16 k-points): from 9 s (bands at 15 k-points) to 22 s (bands at 89 k-points) on 16 vCPUs (AMD EPYC), summing to 44 s.", "r²SCAN+SOC single point with band energies (80 atoms, 16 k-points, with a search for the band edges over many further k-points): 25 s on 16 vCPUs (AMD EPYC).", "Together these used 36 vCPU-minutes."]}}